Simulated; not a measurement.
{"formula": "C11H8IN3O2", "space_group": "P-1", "property": "band gap", "method": {"name": "HSE06, without phonons or spin–orbit coupling, but for the values that name the coupling", "program": "dft", "known_error": ""}, "notes": ["HSE06's band edges were sought on its k-mesh, at points where the ground state's bands lie at or near their edges, and where its own levels pointed to a narrower gap. So a place that symmetry doesn't fix is usually taken from those bands, and is only rough.", "The change that spin–orbit coupling makes to the gap is from HSE06 made self-consistent with it.", "Coordinates of k are in the reciprocal axes of the conventional cell."], "values": {"band_gap_eV": 3.46, "gap_type": "indirect, but nearly direct", "valence_top_at": "near k = (0.32, 0.33, 0.12)", "conduction_bottom_at": "near k = (0.37, −0.19, 0.34)", "least_direct_gap_eV": 3.47, "least_direct_gap_at": "near k = (0.42, −0.15, 0.45)", "band_gap_with_spin_orbit_eV": 3.4, "least_direct_gap_with_spin_orbit_eV": 3.42}, "structure": {"cell": {"a": 6.695, "b": 7.887, "c": 10.979, "alpha": 83.86, "beta": 78.02, "gamma": 85.41}, "sites": [["C", "2i", 0.0058, 0.0263, 0.2808], ["C", "2i", 0.0226, 0.626, 0.1311], ["C", "2i", 0.0267, 0.7744, 0.0486], ["C", "2i", 0.0941, 0.1901, 0.5512], ["C", "2i", 0.1097, 0.7468, 0.439], ["C", "2i", 0.1464, 0.0502, 0.6307], ["C", "2i", 0.2095, 0.9658, 0.2716], ["C", "2i", 0.2254, 0.5756, 0.132], ["C", "2i", 0.2515, 0.2674, 0.4597], ["C", "2i", 0.2609, 0.8254, 0.3504], ["C", "2i", 0.3669, 0.0548, 0.1759], ["H", "2i", 0.0311, 0.8651, 0.7814], ["H", "2i", 0.0991, 0.1493, 0.9803], ["H", "2i", 0.1483, 0.6388, 0.5012], ["H", "2i", 0.2943, 0.4689, 0.1816], ["H", "2i", 0.3045, 0.003, 0.6231], ["H", "2i", 0.3477, 0.9374, 0.8959], ["H", "2i", 0.4189, 0.7773, 0.3415], ["H", "2i", 0.4909, 0.6985, 0.0254], ["O", "2i", 0.3211, 0.1787, 0.1074], ["O", "2i", 0.4448, 0.0098, 0.8282], ["N", "2i", 0.2193, 0.8126, 0.0018], ["N", "2i", 0.3367, 0.6912, 0.0537], ["N", "2i", 0.3819, 0.3278, 0.3856], ["I", "2i", 0.233, 0.4933, 0.7688]], "relaxed_in": "r²SCAN+rVV10", "starting_structure": "a measured one from the Crystallography Open Database"}, "ground_state": {"method": "r²SCAN+rVV10", "program": "dft", "energy_above_hull_meV_per_atom": 301, "band_gap_eV": 2.7, "band_gap_with_spin_orbit_eV": 2.65, "magnetic_order": "none"}, "run_times": {"this_property": ["HSE06 single point with band energies (50 atoms, 18 k-points, bands at 9 k-points): 39 s on 32 vCPUs (Intel Xeon).", "HSE06 single point with band energies (50 atoms, 12 k-points, bands at 3 k-points): 52 s on 16 vCPUs (Intel Xeon).", "HSE06+SOC single point with band energies (50 atoms, 12 k-points, bands at 3 k-points): 3.1 min on 32 vCPUs (Intel Xeon).", "Together these used 2.2 vCPU-hours."]}}